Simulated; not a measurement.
{"material": "amorphous SiO₂/largely crystalline HfO₂ with an oxide layer of 75% Ac and 25% Ce", "family": "dipole layers between amorphous silica and largely crystalline hafnia", "design": {"dopant": "Ac", "codopant": "Ce", "share": 25}, "added_cations_1e14_per_cm2": {"Ac": 5.44, "Ce": 1.81}, "method": "Learned potentials made this structure. NEP89 quenched the two films, and PET-MAD relaxed them, and then, with every mass set to 25 u, melted the middle of the stack at 5000 K, held it at 3200 K for 4.5 ps, cooled it to 1400 K in 9 ps and then to 100 K, and relaxed it. r²SCAN at 500 eV (PAW, Γ point, dipole correction) then relaxed it for up to 12 steps, towards 0.12 eV/Å. Atoms tagged 0 stayed where the potentials put them, and those tagged 2 moved as one body. The undoped stacks' and crystalline oxides' values were calculated beforehand in the DFT code, with the same PAW files. A threshold shift is the vacuum step of a blank, which is the same stack with a layer of HfO₂, less this stack's.", "check_against_measurements": "This method missed its check: for six elements, differences between mean shifts were 0.32 V off, where 0.25 was allowed and predicting no change gives 0.44. That supports a large change's direction, and not its size. The other quantities are unchecked. No measured shift was compared for Ac. No measured shift was compared for Ce.", "limits": "There is no silicon channel, gate metal or fixed charge, and the layer was put at the interface by hand. The potentials have no explicit long-range electrostatics. PET-MAD's energies favour large dipoles more than r²SCAN's do, so it probably exaggerates differences between layers. The slab's free faces can set its gap. The melt's height is fixed by an assumed volume for each oxide, which the added thickness mostly repeats.", "note": "This is one small glass. Its step scatters from glass to glass by 0.6 to 1.2 V, depending on the layer, so only the mean of many is a prediction. A state's shares are as the DFT code divides it among the atoms, and another division would give other shares.", "zero_of_the_shifts": "The blank only adds HfO₂ to HfO₂, which should shift nothing, yet its vacuum step lies 0.26 ± 0.05 V from that of the stack with no layer, for an unknown cause. So the zero of these shifts is unsure by about that much, and those from the blank were mostly more negative than the measured ones.", "threshold_shift_of_all_cells_V": {"mean": -0.518, "standard_error": 0.067, "cells": 126, "mean_from_the_stack_with_no_layer": -0.249}, "r2SCAN": {"vacuum_step_hafnia_less_silica_eV": -0.579, "slab_gap_eV": 1.61, "highest_filled_state_shares": {"Si": 0.0, "O": 0.96, "Hf": 0.04, "Ac": 0.0, "Ce": 0.0}, "lowest_empty_state_shares": {"Si": 0.0, "O": 0.04, "Hf": 0.0, "Ac": 0.0, "Ce": 0.96}, "threshold_shift_V": -1.396, "largest_force_left_eV_per_angstrom": 0.093, "dopants": {"Ac": {"effective_coordination_number": 6.47, "oxygen_bond_angstrom": 2.598, "share_of_its_oxygens_on_Si": 0.39, "share_of_its_oxygens_on_Hf": 0.67}, "Ce": {"effective_coordination_number": 3.49, "oxygen_bond_angstrom": 2.139, "share_of_its_oxygens_on_Si": 0.22, "share_of_its_oxygens_on_Hf": 0.67}}, "Si_O_Si_bridges": 41, "oxygens_on_one_Si": 14, "O_O_bonds": 0}, "structure_from_the_learned_potentials": {"cell_angstrom": [10.5, 10.5, 30.0], "elements": "Si Si O O O Si O Si Si O O Si O O Si O O O O O O Si O O Si Si Si Si O O O Si O O O O Si O Si O O O O O Si O O O Si O O Si O Si O O Si O O O Si O Si O O O O O Si O Si O O O O Hf O Hf O Hf O O Hf O Hf Hf O O Hf O O O Hf O Hf O Hf O O O Hf O Hf O Hf Hf O Hf O O O O O O O O O O O O Hf O O O O Hf Hf O O Hf O O O Hf Hf Hf O Hf O O Hf O O O Ac O O O O O O Ac Ac O O O O Ac O O Ce Ac Ac Ce O", "tags": "011011000100011110110110101111011001110111111100100100111010000011000100212111112222122221121212211111221112212111212121221212121222212221112211111111111111111111111", "positions_angstrom": [[5.265, 9.789, 6.31], [7.619, 5.715, 9.353], [4.705, 5.628, 16.042], [4.364, 3.748, 6.715], [8.572, 4.947, 10.385], [9.803, 5.287, 12.87], [2.082, 4.79, 7.365], [4.171, 7.804, 8.323], [0.012, 1.104, 7.037], [2.927, 0.397, 9.831], [4.382, 6.175, 8.042], [0.307, 8.926, 6.045], [2.952, 1.602, 7.52], [8.307, 1.137, 12.551], [9.187, 9.37, 10.97], [3.926, 2.418, 12.483], [6.383, 2.827, 13.263], [5.263, 8.869, 7.687], [9.772, 2.572, 10.688], [8.783, 0.214, 10.199], [6.665, 4.502, 8.835], [3.698, 9.751, 10.7], [1.799, 2.925, 9.278], [0.81, 10.486, 6.148], [8.52, 1.591, 11.036], [8.231, 9.89, 6.282], [3.749, 0.011, 17.509], [7.653, 7.183, 11.889], [2.815, 6.897, 19.381], [7.897, 8.82, 11.859], [0.596, 0.721, 8.535], [5.082, 3.546, 12.55], [8.542, 4.254, 12.888], [3.448, 6.298, 5.674], [4.139, 8.991, 5.384], [9.107, 6.699, 12.42], [1.382, 9.869, 12.633], [7.218, 2.3, 10.391], [2.056, 1.378, 8.853], [4.587, 4.858, 13.34], [9.434, 8.22, 9.854], [10.485, 9.563, 11.904], [6.973, 6.803, 10.412], [1.661, 0.99, 12.728], [9.959, 4.142, 10.39], [2.592, 9.164, 11.778], [1.498, 8.148, 5.254], [10.365, 4.466, 8.842], [7.743, 3.445, 14.042], [6.758, 9.815, 5.623], [2.825, 8.132, 7.465], [6.129, 3.258, 9.732], [8.307, 6.558, 8.134], [2.994, 7.885, 5.857], [3.942, 8.262, 9.87], [2.367, 2.662, 14.634], [2.966, 1.642, 13.54], [8.932, 0.849, 6.674], [0.022, 5.349, 14.305], [9.318, 9.075, 5.356], [3.603, 5.219, 6.935], [0.397, 2.699, 6.926], [4.455, 2.186, 7.321], [5.073, 0.924, 6.484], [5.324, 3.956, 10.979], [0.285, 4.794, 11.638], [5.297, 2.321, 8.72], [10.45, 8.149, 7.464], [1.056, 3.74, 8.035], [6.489, 6.693, 12.879], [9.045, 8.014, 8.293], [8.076, 9.159, 7.715], [1.733, 5.67, 24.686], [8.083, 2.856, 17.566], [8.729, 5.669, 24.683], [8.368, 8.398, 16.36], [10.038, 4.559, 19.026], [8.247, 3.076, 19.542], [1.378, 5.338, 17.217], [6.723, 5.84, 20.657], [8.722, 2.86, 24.742], [1.728, 0.419, 24.692], [10.48, 1.711, 24.32], [10.484, 0.457, 22.737], [9.189, 8.632, 19.446], [8.735, 9.548, 23.223], [8.734, 0.42, 24.694], [10.479, 3.184, 22.934], [3.481, 6.959, 24.318], [7.684, 9.018, 18.127], [8.394, 6.944, 20.413], [5.23, 8.109, 24.746], [10.159, 5.734, 20.633], [5.226, 0.419, 24.679], [3.502, 5.315, 20.447], [6.989, 0.452, 22.736], [1.732, 4.297, 23.215], [6.822, 1.72, 19.589], [10.015, 2.165, 19.925], [4.766, 9.671, 16.526], [3.261, 9.132, 15.164], [5.04, 9.721, 21.087], [8.726, 4.294, 23.217], [6.967, 5.706, 22.736], [1.273, 3.257, 19.0], [1.431, 7.162, 17.81], [2.429, 7.641, 16.189], [5.224, 4.299, 23.219], [1.733, 2.861, 24.743], [4.518, 1.352, 18.026], [1.731, 8.111, 24.744], [0.29, 7.318, 19.64], [3.343, 3.955, 18.989], [3.429, 9.608, 18.821], [6.985, 8.43, 22.934], [9.1, 9.76, 21.018], [5.226, 5.667, 24.697], [1.574, 4.677, 20.932], [3.469, 0.45, 22.731], [1.866, 9.503, 21.121], [5.232, 9.541, 23.215], [5.223, 2.859, 24.743], [5.198, 4.29, 21.104], [3.482, 8.426, 22.926], [6.875, 4.714, 19.021], [3.476, 1.71, 24.312], [3.577, 8.574, 20.465], [3.478, 3.174, 22.918], [5.004, 6.882, 20.584], [6.98, 6.959, 24.32], [10.484, 8.43, 22.924], [10.485, 5.707, 22.731], [6.973, 3.179, 22.924], [0.406, 0.433, 20.514], [10.484, 6.963, 24.314], [1.732, 9.547, 23.217], [3.485, 5.703, 22.734], [6.148, 6.54, 14.951], [1.417, 9.383, 14.168], [7.062, 4.554, 15.05], [6.976, 1.713, 24.314], [8.736, 8.109, 24.746], [10.037, 7.549, 17.073], [0.055, 9.967, 18.837], [4.517, 1.575, 20.547], [2.466, 6.422, 12.75], [7.501, 6.549, 16.472], [3.838, 0.376, 14.079], [0.696, 2.714, 17.23], [8.531, 4.459, 21.136], [2.418, 0.081, 16.574], [9.39, 4.778, 16.553], [5.537, 3.79, 17.167], [2.026, 1.668, 20.008], [5.042, 10.043, 11.467], [8.876, 2.692, 14.903], [4.469, 7.808, 14.176], [0.26, 1.146, 15.568], [8.725, 10.384, 16.025], [7.044, 8.464, 14.831], [6.998, 0.737, 17.371], [2.481, 5.209, 14.899], [6.392, 0.022, 13.513], [4.17, 6.881, 12.099], [6.234, 1.622, 15.805]]}, "structure_after_r2SCAN": {"cell_angstrom": [10.5, 10.5, 30.0], "elements": "Si Si O O O Si O Si Si O O Si O O Si O O O O O O Si O O Si Si Si Si O O O Si O O O O Si O Si O O O O O Si O O O Si O O Si O Si O O Si O O O Si O Si O O O O O Si O Si O O O O Hf O Hf O Hf O O Hf O Hf Hf O O Hf O O O Hf O Hf O Hf O O O Hf O Hf O Hf Hf O Hf O O O O O O O O O O O O Hf O O O O Hf Hf O O Hf O O O Hf Hf Hf O Hf O O Hf O O O Ac O O O O O O Ac Ac O O O O Ac O O Ce Ac Ac Ce O", "tags": "011011000100011110110110101111011001110111111100100100111010000011000100212111112222122221121212211111221112212111212121221212121222212221112211111111111111111111111", "positions_angstrom": [[5.265, 9.789, 6.31], [7.575, 5.742, 9.337], [4.284, 5.546, 15.977], [4.364, 3.748, 6.715], [8.543, 4.995, 10.344], [9.509, 5.252, 12.834], [2.082, 4.79, 7.365], [4.171, 7.804, 8.323], [0.012, 1.104, 7.037], [2.915, 0.41, 9.832], [4.382, 6.175, 8.042], [0.307, 8.926, 6.045], [2.952, 1.602, 7.52], [8.204, 1.176, 12.583], [9.015, 9.375, 10.965], [3.659, 2.41, 12.515], [6.1, 2.842, 13.232], [5.263, 8.869, 7.687], [9.704, 2.575, 10.654], [8.669, 0.244, 10.211], [6.665, 4.502, 8.835], [3.583, 9.731, 10.719], [1.808, 2.927, 9.269], [0.81, 10.486, 6.148], [8.443, 1.621, 11.07], [8.231, 9.89, 6.282], [3.199, 0.074, 17.602], [7.359, 7.231, 11.864], [2.092, 6.952, 19.487], [7.696, 8.844, 11.809], [0.596, 0.721, 8.535], [4.799, 3.552, 12.504], [8.335, 4.119, 12.735], [3.448, 6.298, 5.674], [4.139, 8.991, 5.384], [8.752, 6.652, 12.453], [1.196, 9.839, 12.614], [7.148, 2.355, 10.444], [2.056, 1.378, 8.853], [4.298, 4.898, 13.237], [9.353, 8.237, 9.858], [10.288, 9.521, 11.928], [6.842, 6.806, 10.344], [1.444, 0.955, 12.705], [9.897, 4.147, 10.38], [2.396, 9.148, 11.711], [1.498, 8.148, 5.254], [10.365, 4.466, 8.842], [7.459, 3.498, 13.942], [6.758, 9.815, 5.623], [2.825, 8.132, 7.465], [6.073, 3.287, 9.747], [8.307, 6.558, 8.134], [2.994, 7.885, 5.857], [3.873, 8.262, 9.858], [2.029, 2.644, 14.645], [2.695, 1.63, 13.584], [8.932, 0.849, 6.674], [-0.373, 5.311, 14.311], [9.318, 9.075, 5.356], [3.603, 5.219, 6.935], [0.397, 2.699, 6.926], [4.455, 2.186, 7.321], [5.073, 0.924, 6.484], [5.131, 3.914, 10.933], [0.115, 4.813, 11.684], [5.297, 2.321, 8.72], [10.45, 8.149, 7.464], [1.056, 3.74, 8.035], [6.098, 6.838, 12.78], [9.045, 8.014, 8.293], [8.076, 9.159, 7.715], [0.999, 5.702, 24.787], [7.45, 2.92, 17.625], [7.995, 5.702, 24.783], [7.803, 8.41, 16.405], [9.371, 4.567, 19.095], [7.589, 3.142, 19.6], [0.793, 5.387, 17.212], [6.011, 5.878, 20.763], [7.988, 2.892, 24.843], [0.994, 0.451, 24.793], [9.746, 1.743, 24.421], [9.75, 0.49, 22.837], [8.471, 8.663, 19.589], [8.001, 9.581, 23.323], [8.0, 0.453, 24.794], [9.745, 3.216, 23.034], [2.747, 6.992, 24.419], [7.1, 9.079, 18.167], [7.692, 6.986, 20.566], [4.496, 8.141, 24.846], [9.456, 5.752, 20.699], [4.492, 0.451, 24.779], [2.784, 5.36, 20.552], [6.254, 0.484, 22.836], [0.998, 4.329, 23.315], [6.182, 1.758, 19.603], [9.323, 2.185, 20.013], [4.307, 9.725, 16.723], [2.915, 9.125, 15.258], [4.339, 9.723, 21.218], [7.992, 4.327, 23.317], [6.233, 5.738, 22.837], [0.595, 3.252, 19.099], [0.82, 7.195, 17.807], [2.022, 7.674, 16.315], [4.49, 4.331, 23.319], [0.999, 2.894, 24.844], [3.885, 1.463, 18.078], [0.997, 8.144, 24.845], [-0.478, 7.289, 19.582], [2.638, 3.981, 19.126], [2.83, 9.757, 18.962], [6.251, 8.462, 23.034], [8.37, 9.8, 21.139], [4.492, 5.699, 24.797], [0.852, 4.724, 21.038], [2.735, 0.482, 22.832], [1.135, 9.503, 21.216], [4.498, 9.573, 23.316], [4.489, 2.892, 24.844], [4.482, 4.339, 21.214], [2.748, 8.458, 23.026], [6.212, 4.755, 19.143], [2.742, 1.742, 24.413], [2.868, 8.621, 20.549], [2.744, 3.206, 23.018], [4.296, 6.916, 20.655], [6.246, 6.991, 24.421], [9.75, 8.462, 23.024], [9.751, 5.739, 22.832], [6.239, 3.212, 23.024], [-0.302, 0.462, 20.617], [9.75, 6.995, 24.415], [0.998, 9.58, 23.317], [2.751, 5.735, 22.835], [5.734, 6.484, 14.928], [1.196, 9.319, 14.133], [6.838, 4.747, 14.798], [6.242, 1.745, 24.415], [8.002, 8.142, 24.846], [9.548, 7.61, 16.874], [-0.655, 9.982, 18.96], [3.831, 1.584, 20.633], [2.1, 6.441, 12.653], [6.937, 6.571, 16.564], [3.554, 0.357, 14.147], [0.102, 2.686, 17.315], [7.841, 4.486, 21.228], [1.927, 0.074, 16.59], [8.856, 4.8, 16.562], [4.875, 3.77, 17.344], [1.328, 1.674, 20.123], [4.882, 9.972, 11.567], [8.45, 2.74, 14.951], [3.994, 7.714, 14.223], [-0.186, 1.155, 15.558], [8.078, 10.428, 16.0], [6.589, 8.43, 14.812], [6.459, 0.786, 17.415], [2.053, 5.298, 14.904], [6.208, 0.104, 13.6], [3.828, 6.921, 12.132], [5.67, 1.696, 15.867]]}, "run_times": ["melt and quench of 2 cells with the learned potential PET-MAD, 64 runs (165 atoms): 2,107 to 7,137 s each on 4 vCPUs (AMD EPYC, Intel Xeon).", "r²SCAN relaxation, 128 runs (165 atoms): 450 to 18,720 s each on 16 vCPUs (AMD EPYC, Intel Xeon).", "HSE06 single point, 4 runs (165 atoms): 809 to 3,202 s each on 16 vCPUs (AMD EPYC, Intel Xeon)."]}